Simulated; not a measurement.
{"formula": "Zr2TeSe", "space_group": "P4mm", "property": "orbital make-up of the electronic states", "method": {"name": "r²SCAN, with Löwdin's projections of the states", "program": "our DFT code", "known_error": "In our tests on 61 crystals, our DFT code and VASP agreed within 0.05 eV on a centre and 1 point on a share nine times in ten, but another choice of orbitals often changes a share by 10 to 60% of itself, and typically moves a centre by 0.1 eV, or by 0.3 for an early metal's d and 0.7 for a metal's p."}, "notes": ["Our DFT code projects the states on free atoms' orbitals, made orthogonal by Löwdin's method, and our own script averages over energy, so counts and shares are approximate.", "A shell's centre is the mean energy of the middle 80% of its filled states, over all its element's atoms, and its marks are the means around their 10% and 90% points. Its count includes its share of the bonds, so a formally empty shell has one too.", "Energies are from the Fermi level, and states are counted down to −17 eV. A shell may have gaps between its marks, so its centre is a mean and needn't be a level. Weight in a distant band can pull a mark far out, and the centre too.", "Densities of states are of both spins, and are converged to about 5%, except beside narrow peaks and in dips. Those at the Fermi level are averaged over about 0.1 eV, so beside a steep edge they take in its tail.", "The rest of the states lies in shells that aren't named, such as most elements' outer s, or in no orbital, as between the atoms. Most metals' empty p shells aren't projected on, so their neighbours' counts and shares take in part of that weight.", "These states are calculated without spin–orbit coupling, which would split Se 4p and Te 5p."], "values": {"filled_shells": {"Zr 4d": {"electrons_per_atom": 3.2, "centre_eV": -2.74, "lower_mark_eV": -7.1, "upper_mark_eV": -0.5}, "Te 5s": {"electrons_per_atom": 1.7, "centre_eV": -12.44, "lower_mark_eV": -13.0, "upper_mark_eV": -9.6}, "Te 5p": {"electrons_per_atom": 4.3, "centre_eV": -4.13, "lower_mark_eV": -6.0, "upper_mark_eV": -2.3}, "Se 4p": {"electrons_per_atom": 4.5, "centre_eV": -4.82, "lower_mark_eV": -6.2, "upper_mark_eV": -3.2}}, "states_at_the_fermi_level_per_eV_per_atom": 0.57, "mean_states_per_eV_per_atom_in_ranges_from_the_fermi_level": {"−1.5 to 0 eV": 0.38, "−0.3 to 0 eV": 0.55, "0 to 0.3 eV": 0.48, "0 to 1.5 eV": 0.81}, "shares_at_the_fermi_level_percent": {"Zr 4d": 85, "Te 5p": 4, "Se 4p": 2, "the rest": 8}, "states_at_the_fermi_level_per_eV_per_atom_of_its_element": {"Zr 4d": 0.98, "Te 5s": 0.006, "Te 5p": 0.09, "Se 4p": 0.052}}, "structure": {"cell": {"a": 3.716, "c": 6.7}, "sites": [["Zr", "1a", 0, 0, 0], ["Zr", "1b", 0.5, 0.5, 0.2863], ["Te", "1a", 0, 0, 0.4779], ["Se", "1b", 0.5, 0.5, 0.871]], "relaxed_in": "r²SCAN", "starting_structure": "a calculated one from the Alexandria database"}, "ground_state": {"method": "r²SCAN", "program": "our DFT code", "energy_above_hull_meV_per_atom": 105, "magnetic_order": "none"}, "notes_on_the_results": {"notes": ["Within 1.5 eV of the Fermi level the density of states, per eV and atom and averaged over about 0.1 eV, is highest (1.08) at +0.80 eV. Within 1.5 eV of the Fermi level it is lowest (0.21) at −0.60 eV."]}, "run_times": {"this_property": ["Our DFT code, r²SCAN single point with density of states (4 atoms, 600 k-points, 3,240-point k-mesh for the density of states): 72 s on 4 vCPUs (Intel Xeon)."]}}